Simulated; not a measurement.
{"formula": "Cu7Ag", "space_group": "Cmmm", "property": "surface energy and work function", "of": {"face": "(2 0 1)", "termination": "Cu7Ag, with Cu7Ag at 2.11 Å beneath it as cut"}, "method": {"name": "r²SCAN on a slab", "program": "dft", "known_error": "In our r²SCAN tests, work functions were 0.2 eV too low on average and up to 0.7 (37 faces of 16 crystals), and five elements' mean surface energies within 21% of measurement; compounds' are untested."}, "notes": ["The surface stress is rough: in our test on one face of a metal, it went from 0.8 to 1.9 N/m with the mesh and the thickness.", "The cut breaks 38.9 Cu–Cu (2.51 to 2.68 Å) and 13.0 Cu–Ag (2.59 to 2.63 Å) bonds per nm², for the two new faces together.", "The slab is bare and stoichiometric. A learned potential (PET-OMat) chose its cut and starting positions, from which r²SCAN relaxed it. A reconstruction may have been missed, and no other thickness was tried."], "structure": {"cell": {"a": 5.189, "b": 10.359, "c": 3.631}, "sites": [["Cu", "2a", 0, 0, 0], ["Cu", "4i", 0, 0.2456, 0], ["Cu", "8q", 0.2419, 0.1298, 0.5], ["Ag", "2b", 0.5, 0, 0]], "relaxed_in": "r²SCAN", "starting_structure": "a calculated one from the Open Quantum Materials Database", "slab": {"atoms": 40, "thickness_A": 10.6, "surface_cell": {"a": 6.84, "b": 6.84, "gamma": 81.5}}}, "values": {"surface_energy_J_per_m2": 1.41, "work_function_eV": 4.77, "tensile_surface_stress_averaged_over_directions_N_per_m": 1.7, "outer_atoms_move_out_from_slab_middle_A": {"Cu": -0.07, "Ag": 0.17}}, "ground_state": {"method": "r²SCAN", "program": "dft", "energy_above_hull_meV_per_atom": 57, "magnetic_order": "none"}, "notes_on_the_results": {"notes": ["The remaining notes are on the crystal's structure and ground state.", "Another structure of this formula, one from OQMD in space group Pmmm, lies 6 meV per atom below the crystal."]}, "run_times": {"this_property": ["The learned potential PET-OMat, first guess at the structure, which DFT may not use (8 atoms): 11 s on 4 vCPUs (Intel Xeon).", "The learned potential PET-OMat, screening and relaxations of candidate slabs, 3 runs (at most 112 atoms): from 45 s (1 face) to 2.8 min (13 faces) on 16 vCPUs (AMD EPYC), summing to 4.4 min.", "r²SCAN relaxation in a fixed cell, 5 runs (cell with vacuum): from 31 s (24 atoms, 70 k-points, 3 steps) to 88 s (48 atoms, 40 k-points, 4 steps) on 16 vCPUs (AMD EPYC), summing to 4.0 min.", "r²SCAN single point, 10 runs: from 20 s (8 atoms, 1,984 k-points) to 77 s (48 atoms, 75 k-points, cell with vacuum) on 16 vCPUs (AMD EPYC), summing to 7.5 min.", "Together these used 4.3 vCPU-hours.", "These runs were for 5 cuts of its faces together."]}}